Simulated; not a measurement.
{"material": "amorphous Nd₂Zr₂O₇ on 4H-SiC", "family": "amorphous insulators on GaN and silicon carbide", "design": {"channel": "4H-SiC", "host": "Nd", "guest": "Zr", "share": 0.5, "nitrogen": 0}, "what": "one periodic stack of amorphous Nd₂Zr₂O₇ and 4H-SiC(0001), with two interfaces", "formula": "Nd16Zr16C120H24O68Si120", "method": "Quenched from the melt with the learned potential PET-MAD, and partly relaxed in r²SCAN (our DFT code) with the channel's inner planes held. The barriers use this stack's line-up, HSE06 edges for the channel, and dielectric-dependent PBE0 edges for the vibrating glass. The channel is two mirrored halves, whose backs are capped with hydrogen and face each other across a gap.", "check_against_measurements": {"summary": "Barriers for holes were compared with 18 photoemission values from three groups, mostly of simple oxides on GaN. A change of insulator within one group's values was 0.63 eV off, against 1.03 eV for predicting no change, but among the metal oxides alone it was hardly better than predicting no change. Barriers for electrons failed the same check (1.6 eV off, no better than no change), and oxynitrides, the interface's own dipole and the other properties are unchecked.", "properties": {"barrier for holes": {"bar": "missed, with an error in a change of 0.63 eV, where 0.5 was allowed and predicting no change gives 1.03", "least_change_taken_as_resolved": "0.65 eV"}}, "failed": {"barrier for electrons": "an error in a change of 1.63 eV, against a bar of 0.50 and 1.60 for predicting no change"}}, "known_limit": "Against 12 measured cases on GaN and SiC, ten of this method's conduction edges were within about 0.8 eV, as often high as low. MgO's was about 3 eV too low, and that of an oxide of Al and Ti 1.5 eV too high. So a change in the barrier for electrons between insulators was no better than predicting none. Where our DFT code holds a lanthanide's 4f shell in the core, it uses pslibrary's PAW files with an added f projector. That projector was set by agreement with VASP, so a repeat in VASP isn't wholly independent.", "caveats": ["The learned potential treated Nd as La. DFT has Nd with its 4f shell in the core, so the edges leave out any 4f levels.", "By our own rule, a cell is partly crystallised if its cations' strongest Bragg peak is over half a perfect crystal's. Glassy ones have 0.15 to 0.4 of it, and some lie between.", "The hybrid's gaps of these glasses can miss those of real films by about 2 eV either way. Silica's is 9.9 eV against a measured 8.9 (Afanas'ev and Stesmans, 2000), and MgO's barriers on GaN are 2.3 eV for holes and 0.1 for electrons, against a measured 1.2 and 2.8 (Supardan and colleagues, 2019)."], "quench_ps": 13.8, "partly_crystallised": false, "strongest_bragg_peak_of_the_cations": 0.326, "barriers_ev": {"electrons": -0.144, "holes": 2.547}, "r2scan_gap_at_one_k_point_ev": 2.226, "largest_force_left_ev_angstrom": 0.417, "structure_from_learned_potential": {"lattice_angstrom": [[9.228, 5.328, 0.0], [-9.228, 5.328, 0.0], [0.0, 0.0, 44.873]], "sites_fractional": [["Si", 0.0023, 0.4995, 0.6114], ["Si", 0.167, 0.8364, 0.6107], ["Si", 0.001, 0.0009, 0.6108], ["Si", 0.166, 0.3334, 0.6109], ["Si", 0.3326, 0.6644, 0.6108], ["Si", 0.3354, 0.1679, 0.611], ["Si", 0.496, 0.4983, 0.61], ["Si", 0.6659, 0.8342, 0.6137], ["Si", 0.4988, 0.9992, 0.6105], ["Si", 0.6664, 0.3364, 0.6108], ["Si", 0.8347, 0.6668, 0.6117], ["Si", 0.8332, 0.1706, 0.6101], ["C", 0.167, 0.6686, 0.5974], ["C", 0.3331, 0.0006, 0.5967], ["C", 0.168, 0.1672, 0.5973], ["C", 0.331, 0.4992, 0.5961], ["C", 0.5004, 0.8326, 0.5977], ["C", 0.4995, 0.3334, 0.5964], ["C", 0.6673, 0.6681, 0.5982], ["C", 0.8326, 1.0, 0.5978], ["C", 0.6645, 0.1678, 0.5968], ["C", 0.8354, 0.5009, 0.5975], ["C", 0.9995, 0.8337, 0.597], ["C", 0.0012, 0.335, 0.5964], ["Si", 0.1666, 0.667, 0.5549], ["Si", 0.3332, 0.0001, 0.5546], ["Si", 0.167, 0.1669, 0.5548], ["Si", 0.3327, 0.4998, 0.5544], ["Si", 0.5004, 0.8331, 0.5551], ["Si", 0.4997, 0.333, 0.5545], ["Si", 0.6671, 0.6675, 0.5554], ["Si", 0.8328, 0.9994, 0.5552], ["Si", 0.6661, 0.1669, 0.5547], ["Si", 0.8337, 0.5001, 0.555], ["Si", 0.9996, 0.8332, 0.5547], ["Si", 0.0004, 0.3339, 0.5546], ["C", 0.1667, 0.5, 0.5407], ["C", 0.3333, 0.8333, 0.5407], ["C", 0.1667, 1.0, 0.5407], ["C", 0.3333, 0.3333, 0.5407], ["C", 0.5, 0.6667, 0.5407], ["C", 0.5, 0.1667, 0.5407], ["C", 0.6667, 0.5, 0.5407], ["C", 0.8333, 0.8333, 0.5407], ["C", 0.6667, 1.0, 0.5407], ["C", 0.8333, 0.3333, 0.5407], ["C", 0.0, 0.6667, 0.5407], ["C", 0.0, 0.1667, 0.5407], ["Si", 0.1667, 0.5, 0.4985], ["Si", 0.3333, 0.8333, 0.4985], ["Si", 0.1667, 1.0, 0.4985], ["Si", 0.3333, 0.3333, 0.4985], ["Si", 0.5, 0.6667, 0.4985], ["Si", 0.5, 0.1667, 0.4985], ["Si", 0.6667, 0.5, 0.4985], ["Si", 0.8333, 0.8333, 0.4985], ["Si", 0.6667, 1.0, 0.4985], ["Si", 0.8333, 0.3333, 0.4985], ["Si", 0.0, 0.6667, 0.4985], ["Si", 0.0, 0.1667, 0.4985], ["C", 0.1667, 0.6667, 0.4844], ["C", 0.3333, 0.0, 0.4844], ["C", 0.1667, 0.1667, 0.4844], ["C", 0.3333, 0.5, 0.4844], ["C", 0.5, 0.8333, 0.4844], ["C", 0.5, 0.3333, 0.4844], ["C", 0.6667, 0.6667, 0.4844], ["C", 0.8333, 0.0, 0.4844], ["C", 0.6667, 0.1667, 0.4844], ["C", 0.8333, 0.5, 0.4844], ["C", 0.0, 0.8333, 0.4844], ["C", 0.0, 0.3333, 0.4844], ["Si", 0.1667, 0.6667, 0.4424], ["Si", 0.3333, 0.0, 0.4424], ["Si", 0.1667, 0.1667, 0.4424], ["Si", 0.3333, 0.5, 0.4424], ["Si", 0.5, 0.8333, 0.4424], ["Si", 0.5, 0.3333, 0.4424], ["Si", 0.6667, 0.6667, 0.4424], ["Si", 0.8333, 0.0, 0.4424], ["Si", 0.6667, 0.1667, 0.4424], ["Si", 0.8333, 0.5, 0.4424], ["Si", 0.0, 0.8333, 0.4424], ["Si", 0.0, 0.3333, 0.4424], ["C", 1.0, 0.5, 0.4285], ["C", 0.1667, 0.8333, 0.4285], ["C", 0.0, 0.0, 0.4285], ["C", 0.1667, 0.3333, 0.4285], ["C", 0.3333, 0.6667, 0.4285], ["C", 0.3333, 0.1667, 0.4285], ["C", 0.5, 0.5, 0.4285], ["C", 0.6667, 0.8333, 0.4285], ["C", 0.5, 1.0, 0.4285], ["C", 0.6667, 0.3333, 0.4285], ["C", 0.8333, 0.6667, 0.4285], ["C", 0.8333, 0.1667, 0.4285], ["Si", 1.0, 0.5, 0.3863], ["Si", 0.1667, 0.8333, 0.3863], ["Si", 0.0, 0.0, 0.3863], ["Si", 0.1667, 0.3333, 0.3863], ["Si", 0.3333, 0.6667, 0.3863], ["Si", 0.3333, 0.1667, 0.3863], ["Si", 0.5, 0.5, 0.3863], ["Si", 0.6667, 0.8333, 0.3863], ["Si", 0.5, 1.0, 0.3863], ["Si", 0.6667, 0.3333, 0.3863], ["Si", 0.8333, 0.6667, 0.3863], ["Si", 0.8333, 0.1667, 0.3863], ["C", 0.1667, 0.6667, 0.3722], ["C", 0.3333, 0.0, 0.3722], ["C", 0.1667, 0.1667, 0.3722], ["C", 0.3333, 0.5, 0.3722], ["C", 0.5, 0.8333, 0.3722], ["C", 0.5, 0.3333, 0.3722], ["C", 0.6667, 0.6667, 0.3722], ["C", 0.8333, 0.0, 0.3722], ["C", 0.6667, 0.1667, 0.3722], ["C", 0.8333, 0.5, 0.3722], ["C", 0.0, 0.8333, 0.3722], ["C", 0.0, 0.3333, 0.3722], ["H", 0.1667, 0.6667, 0.3484], ["H", 0.3333, 0.0, 0.3484], ["H", 0.1667, 0.1667, 0.3484], ["H", 0.3333, 0.5, 0.3484], ["H", 0.5, 0.8333, 0.3484], ["H", 0.5, 0.3333, 0.3484], ["H", 0.6667, 0.6667, 0.3484], ["H", 0.8333, 0.0, 0.3484], ["H", 0.6667, 0.1667, 0.3484], ["H", 0.8333, 0.5, 0.3484], ["H", 0.0, 0.8333, 0.3484], ["H", 0.0, 0.3333, 0.3484], ["Si", 0.0017, 0.5042, 0.0008], ["Si", 0.1637, 0.8337, 0.9991], ["Si", 0.9994, 0.0036, 0.9992], ["Si", 0.1686, 0.341, 0.0018], ["Si", 0.3337, 0.668, 0.9996], ["Si", 0.3301, 0.1692, 0.9985], ["Si", 0.5012, 0.4991, 0.0001], ["Si", 0.6647, 0.8316, 0.9992], ["Si", 0.5005, 0.0016, 0.0002], ["Si", 0.6671, 0.3361, 0.9998], ["Si", 0.8344, 0.669, 0.9998], ["Si", 0.8354, 0.1729, 0.9998], ["C", 0.168, 0.6699, 0.0137], ["C", 0.3321, 0.0014, 0.0126], ["C", 0.1652, 0.1692, 0.0136], ["C", 0.3375, 0.505, 0.0145], ["C", 0.5002, 0.835, 0.0137], ["C", 0.4993, 0.332, 0.0136], ["C", 0.6674, 0.6675, 0.0138], ["C", 0.832, 0.0024, 0.0126], ["C", 0.6668, 0.1687, 0.0134], ["C", 0.8332, 0.502, 0.0139], ["C", 0.0004, 0.8371, 0.0136], ["C", 0.9993, 0.3366, 0.0148], ["Si", 0.1671, 0.6674, 0.056], ["Si", 0.333, 0.0002, 0.0555], ["Si", 0.1664, 0.1667, 0.0559], ["Si", 0.3345, 0.5013, 0.0563], ["Si", 0.5, 0.8334, 0.0559], ["Si", 0.4997, 0.3328, 0.0559], ["Si", 0.6667, 0.6668, 0.0559], ["Si", 0.8332, 0.0004, 0.0556], ["Si", 0.6666, 0.1669, 0.056], ["Si", 0.833, 0.5003, 0.0561], ["Si", 0.0003, 0.8342, 0.0559], ["Si", 0.9995, 0.3337, 0.0565], ["C", 0.1667, 0.5, 0.07], ["C", 0.3333, 0.8333, 0.07], ["C", 0.1667, 1.0, 0.07], ["C", 0.3333, 0.3333, 0.07], ["C", 0.5, 0.6667, 0.07], ["C", 0.5, 0.1667, 0.07], ["C", 0.6667, 0.5, 0.07], ["C", 0.8333, 0.8333, 0.07], ["C", 0.6667, 1.0, 0.07], ["C", 0.8333, 0.3333, 0.07], ["C", 0.0, 0.6667, 0.07], ["C", 0.0, 0.1667, 0.07], ["Si", 0.1667, 0.5, 0.1122], ["Si", 0.3333, 0.8333, 0.1122], ["Si", 0.1667, 1.0, 0.1122], ["Si", 0.3333, 0.3333, 0.1122], ["Si", 0.5, 0.6667, 0.1122], ["Si", 0.5, 0.1667, 0.1122], ["Si", 0.6667, 0.5, 0.1122], ["Si", 0.8333, 0.8333, 0.1122], ["Si", 0.6667, 1.0, 0.1122], ["Si", 0.8333, 0.3333, 0.1122], ["Si", 0.0, 0.6667, 0.1122], ["Si", 0.0, 0.1667, 0.1122], ["C", 0.1667, 0.6667, 0.1263], ["C", 0.3333, 0.0, 0.1263], ["C", 0.1667, 0.1667, 0.1263], ["C", 0.3333, 0.5, 0.1263], ["C", 0.5, 0.8333, 0.1263], ["C", 0.5, 0.3333, 0.1263], ["C", 0.6667, 0.6667, 0.1263], ["C", 0.8333, 0.0, 0.1263], ["C", 0.6667, 0.1667, 0.1263], ["C", 0.8333, 0.5, 0.1263], ["C", 0.0, 0.8333, 0.1263], ["C", 0.0, 0.3333, 0.1263], ["Si", 0.1667, 0.6667, 0.1683], ["Si", 0.3333, 0.0, 0.1683], ["Si", 0.1667, 0.1667, 0.1683], ["Si", 0.3333, 0.5, 0.1683], ["Si", 0.5, 0.8333, 0.1683], ["Si", 0.5, 0.3333, 0.1683], ["Si", 0.6667, 0.6667, 0.1683], ["Si", 0.8333, 0.0, 0.1683], ["Si", 0.6667, 0.1667, 0.1683], ["Si", 0.8333, 0.5, 0.1683], ["Si", 0.0, 0.8333, 0.1683], ["Si", 0.0, 0.3333, 0.1683], ["C", 1.0, 0.5, 0.1822], ["C", 0.1667, 0.8333, 0.1822], ["C", 0.0, 0.0, 0.1822], ["C", 0.1667, 0.3333, 0.1822], ["C", 0.3333, 0.6667, 0.1822], ["C", 0.3333, 0.1667, 0.1822], ["C", 0.5, 0.5, 0.1822], ["C", 0.6667, 0.8333, 0.1822], ["C", 0.5, 1.0, 0.1822], ["C", 0.6667, 0.3333, 0.1822], ["C", 0.8333, 0.6667, 0.1822], ["C", 0.8333, 0.1667, 0.1822], ["Si", 1.0, 0.5, 0.2244], ["Si", 0.1667, 0.8333, 0.2244], ["Si", 0.0, 0.0, 0.2244], ["Si", 0.1667, 0.3333, 0.2244], ["Si", 0.3333, 0.6667, 0.2244], ["Si", 0.3333, 0.1667, 0.2244], ["Si", 0.5, 0.5, 0.2244], ["Si", 0.6667, 0.8333, 0.2244], ["Si", 0.5, 1.0, 0.2244], ["Si", 0.6667, 0.3333, 0.2244], ["Si", 0.8333, 0.6667, 0.2244], ["Si", 0.8333, 0.1667, 0.2244], ["C", 0.1667, 0.6667, 0.2385], ["C", 0.3333, 0.0, 0.2385], ["C", 0.1667, 0.1667, 0.2385], ["C", 0.3333, 0.5, 0.2385], ["C", 0.5, 0.8333, 0.2385], ["C", 0.5, 0.3333, 0.2385], ["C", 0.6667, 0.6667, 0.2385], ["C", 0.8333, 0.0, 0.2385], ["C", 0.6667, 0.1667, 0.2385], ["C", 0.8333, 0.5, 0.2385], ["C", 0.0, 0.8333, 0.2385], ["C", 0.0, 0.3333, 0.2385], ["H", 0.1667, 0.6667, 0.2623], ["H", 0.3333, 0.0, 0.2623], ["H", 0.1667, 0.1667, 0.2623], ["H", 0.3333, 0.5, 0.2623], ["H", 0.5, 0.8333, 0.2623], ["H", 0.5, 0.3333, 0.2623], ["H", 0.6667, 0.6667, 0.2623], ["H", 0.8333, 0.0, 0.2623], ["H", 0.6667, 0.1667, 0.2623], ["H", 0.8333, 0.5, 0.2623], ["H", 0.0, 0.8333, 0.2623], ["H", 0.0, 0.3333, 0.2623], ["O", 0.5179, 0.5399, 0.808], ["O", 0.9958, 0.0022, 0.9619], ["O", 0.687, 0.2563, 0.8344], ["Zr", 0.4442, 0.0955, 0.8265], ["Zr", 0.8537, 0.3695, 0.9364], ["O", 0.5775, 0.3292, 0.7083], ["O", 0.3839, 0.5588, 0.7028], ["O", 0.505, 0.4905, 0.964], ["O", 0.335, 0.6789, 0.9628], ["O", 0.5832, 0.7912, 0.7863], ["O", 0.9472, 0.6656, 0.7722], ["O", 0.9977, 0.5047, 0.9642], ["O", 0.0471, 0.0201, 0.9016], ["Nd", 0.0519, 0.8523, 0.805], ["O", 0.8758, 0.8421, 0.8453], ["O", 0.172, 0.3626, 0.9664], ["O", 0.1876, 0.6629, 0.6955], ["O", 0.0389, 0.8388, 0.7029], ["Zr", 0.1926, 0.9839, 0.8774], ["Zr", 0.5319, 0.175, 0.6751], ["O", 0.6793, 0.2791, 0.7715], ["Zr", 0.1717, 0.0238, 0.6789], ["O", 0.6569, 0.8229, 0.9627], ["O", 0.8347, 0.1813, 0.6458], ["O", 0.9819, 0.3642, 0.7835], ["Nd", 0.3686, 0.3643, 0.8476], ["O", 0.2424, 0.9053, 0.8399], ["O", 0.6648, 0.1239, 0.6974], ["Nd", 0.5629, 0.7346, 0.8369], ["O", 0.5541, 0.9967, 0.81], ["O", 0.6728, 0.5866, 0.7523], ["Nd", 0.1148, 0.5351, 0.8225], ["Nd", 0.5196, 0.619, 0.9252], ["Nd", 0.4265, 0.1947, 0.7493], ["O", 0.8441, 0.0382, 0.8064], ["O", 0.3132, 0.9885, 0.9124], ["O", 0.9569, 0.3036, 0.9064], ["O", 0.2818, 0.6599, 0.7847], ["O", 0.0111, 0.0046, 0.6477], ["O", 0.406, 0.164, 0.8667], ["O", 0.4797, 0.8178, 0.9104], ["Zr", 0.1938, 0.4812, 0.6793], ["O", 0.8474, 0.6786, 0.9635], ["O", 0.3282, 0.6542, 0.6473], ["Nd", 0.4424, 0.5683, 0.7566], ["O", 0.0311, 0.3457, 0.7092], ["O", 0.6253, 0.5638, 0.8625], ["Nd", 0.8085, 0.3357, 0.7255], ["O", 0.8149, 0.4552, 0.895], ["Nd", 0.0722, 0.2245, 0.7483], ["Zr", 0.929, 0.0559, 0.8469], ["O", 0.4847, 0.4894, 0.6458], ["O", 0.4913, 0.9978, 0.6473], ["O", 0.7842, 0.7501, 0.9096], ["Zr", 0.8812, 0.73, 0.7365], ["O", 0.5, 0.9975, 0.9625], ["O", 0.3225, 0.1729, 0.9622], ["O", 0.8442, 0.6625, 0.6486], ["O", 0.1631, 0.3363, 0.6474], ["Zr", 0.0217, 0.6694, 0.6755], ["O", 0.7687, 0.0464, 0.8728], ["O", 0.8583, 0.566, 0.7066], ["O", 0.3094, 0.3206, 0.7575], ["O", 0.677, 0.3369, 0.9626], ["O", 0.3175, 0.562, 0.8465], ["O", 0.34, 0.1586, 0.6481], ["Zr", 0.7978, 0.2622, 0.8729], ["O", 0.1419, 0.1167, 0.8447], ["O", 0.0172, 0.5081, 0.6485], ["O", 0.3504, 0.0518, 0.7026], ["Nd", 0.8602, 0.0551, 0.6798], ["O", 0.0432, 0.7729, 0.8956], ["Zr", 0.4213, 0.8628, 0.7768], ["Nd", 0.4557, 0.8229, 0.6858], ["O", 0.6696, 0.1799, 0.9106], ["O", 0.4508, 0.2597, 0.8067], ["Nd", 0.4832, 0.2402, 0.9239], ["Nd", 0.6302, 0.5565, 0.6823], ["Zr", 0.74, 0.9118, 0.7576], ["O", 0.6637, 0.8392, 0.6509], ["O", 0.1005, 0.1239, 0.705], ["Nd", 0.7244, 0.9984, 0.926], ["O", 0.8389, 0.1894, 0.9626], ["O", 0.9245, 0.6126, 0.8349], ["O", 0.1572, 0.8281, 0.9617], ["O", 0.9501, 0.2793, 0.8408], ["Nd", 0.6989, 0.484, 0.8003], ["Zr", 0.345, 0.8453, 0.9373], ["Zr", 0.7946, 0.2032, 0.799], ["O", 0.5143, 0.8694, 0.7387], ["Nd", 0.1379, 0.2451, 0.9264], ["O", 0.9383, 0.919, 0.7632], ["Zr", 0.9725, 0.8335, 0.9341], ["Zr", 0.8355, 0.6479, 0.8734], ["O", 0.6578, 0.3423, 0.6475], ["O", 0.366, 0.3715, 0.9031], ["O", 0.7461, 0.8225, 0.7181], ["O", 0.3184, 0.9807, 0.7821], ["O", 0.8062, 0.1191, 0.7532], ["O", 0.1603, 0.8449, 0.648]]}, "structure_after_r2scan": {"lattice_angstrom": [[9.228, 5.328, 0.0], [-9.228, 5.328, 0.0], [0.0, 0.0, 44.873]], "sites_fractional": [["Si", 0.002, 0.4967, 0.6107], ["Si", 0.1659, 0.8343, 0.6108], ["Si", 0.9997, 0.9987, 0.6112], ["Si", 0.1661, 0.3306, 0.6103], ["Si", 0.3325, 0.6618, 0.6101], ["Si", 0.3334, 0.1642, 0.6116], ["Si", 0.4965, 0.4971, 0.6103], ["Si", 0.6662, 0.8328, 0.6138], ["Si", 0.4969, 0.9947, 0.6105], ["Si", 0.6636, 0.3317, 0.6112], ["Si", 0.8338, 0.6636, 0.6118], ["Si", 0.8339, 0.1688, 0.6107], ["C", 0.1667, 0.6671, 0.5972], ["C", 0.3325, 0.9983, 0.5969], ["C", 0.167, 0.164, 0.5974], ["C", 0.3314, 0.4971, 0.5958], ["C", 0.5003, 0.8304, 0.5976], ["C", 0.4981, 0.3308, 0.5968], ["C", 0.6675, 0.6667, 0.5984], ["C", 0.8323, 0.9987, 0.598], ["C", 0.6639, 0.1647, 0.5974], ["C", 0.8332, 0.4969, 0.5977], ["C", 0.9983, 0.8315, 0.5972], ["C", 0.0007, 0.3323, 0.5962], ["Si", 0.1667, 0.6669, 0.5548], ["Si", 0.3331, 0.9997, 0.5547], ["Si", 0.1669, 0.1662, 0.5549], ["Si", 0.3328, 0.4993, 0.5543], ["Si", 0.5005, 0.8327, 0.555], ["Si", 0.4992, 0.3323, 0.5548], ["Si", 0.6672, 0.6674, 0.5554], ["Si", 0.8328, 0.9992, 0.5553], ["Si", 0.666, 0.1664, 0.5549], ["Si", 0.8331, 0.4992, 0.555], ["Si", 0.9993, 0.8328, 0.5549], ["Si", 0.0002, 0.3333, 0.5545], ["C", 0.1667, 0.5, 0.5407], ["C", 0.3333, 0.8333, 0.5407], ["C", 0.1667, 1.0, 0.5407], ["C", 0.3333, 0.3333, 0.5407], ["C", 0.5, 0.6667, 0.5407], ["C", 0.5, 0.1667, 0.5407], ["C", 0.6667, 0.5, 0.5407], ["C", 0.8333, 0.8333, 0.5407], ["C", 0.6667, 1.0, 0.5407], ["C", 0.8333, 0.3333, 0.5407], ["C", 0.0, 0.6667, 0.5407], ["C", 0.0, 0.1667, 0.5407], ["Si", 0.1667, 0.5, 0.4985], ["Si", 0.3333, 0.8333, 0.4985], ["Si", 0.1667, 1.0, 0.4985], ["Si", 0.3333, 0.3333, 0.4985], ["Si", 0.5, 0.6667, 0.4985], ["Si", 0.5, 0.1667, 0.4985], ["Si", 0.6667, 0.5, 0.4985], ["Si", 0.8333, 0.8333, 0.4985], ["Si", 0.6667, 1.0, 0.4985], ["Si", 0.8333, 0.3333, 0.4985], ["Si", 0.0, 0.6667, 0.4985], ["Si", 0.0, 0.1667, 0.4985], ["C", 0.1667, 0.6667, 0.4844], ["C", 0.3333, 0.0, 0.4844], ["C", 0.1667, 0.1667, 0.4844], ["C", 0.3333, 0.5, 0.4844], ["C", 0.5, 0.8333, 0.4844], ["C", 0.5, 0.3333, 0.4844], ["C", 0.6667, 0.6667, 0.4844], ["C", 0.8333, 0.0, 0.4844], ["C", 0.6667, 0.1667, 0.4844], ["C", 0.8333, 0.5, 0.4844], ["C", 0.0, 0.8333, 0.4844], ["C", 0.0, 0.3333, 0.4844], ["Si", 0.1667, 0.6667, 0.4424], ["Si", 0.3333, 0.0, 0.4424], ["Si", 0.1667, 0.1667, 0.4424], ["Si", 0.3333, 0.5, 0.4424], ["Si", 0.5, 0.8333, 0.4424], ["Si", 0.5, 0.3333, 0.4424], ["Si", 0.6667, 0.6667, 0.4424], ["Si", 0.8333, 0.0, 0.4424], ["Si", 0.6667, 0.1667, 0.4424], ["Si", 0.8333, 0.5, 0.4424], ["Si", 0.0, 0.8333, 0.4424], ["Si", 0.0, 0.3333, 0.4424], ["C", 1.0, 0.5, 0.4285], ["C", 0.1667, 0.8333, 0.4285], ["C", 0.0, 0.0, 0.4285], ["C", 0.1667, 0.3333, 0.4285], ["C", 0.3333, 0.6667, 0.4285], ["C", 0.3333, 0.1667, 0.4285], ["C", 0.5, 0.5, 0.4285], ["C", 0.6667, 0.8333, 0.4285], ["C", 0.5, 1.0, 0.4285], ["C", 0.6667, 0.3333, 0.4285], ["C", 0.8333, 0.6667, 0.4285], ["C", 0.8333, 0.1667, 0.4285], ["Si", 1.0, 0.5, 0.3863], ["Si", 0.1667, 0.8333, 0.3863], ["Si", 0.0, 0.0, 0.3863], ["Si", 0.1667, 0.3333, 0.3863], ["Si", 0.3333, 0.6667, 0.3863], ["Si", 0.3333, 0.1667, 0.3863], ["Si", 0.5, 0.5, 0.3863], ["Si", 0.6667, 0.8333, 0.3863], ["Si", 0.5, 1.0, 0.3863], ["Si", 0.6667, 0.3333, 0.3863], ["Si", 0.8333, 0.6667, 0.3863], ["Si", 0.8333, 0.1667, 0.3863], ["C", 0.1667, 0.6667, 0.3722], ["C", 0.3333, 0.0, 0.3722], ["C", 0.1667, 0.1667, 0.3722], ["C", 0.3333, 0.5, 0.3722], ["C", 0.5, 0.8333, 0.3722], ["C", 0.5, 0.3333, 0.3722], ["C", 0.6667, 0.6667, 0.3722], ["C", 0.8333, 0.0, 0.3722], ["C", 0.6667, 0.1667, 0.3722], ["C", 0.8333, 0.5, 0.3722], ["C", 0.0, 0.8333, 0.3722], ["C", 0.0, 0.3333, 0.3722], ["H", 0.1667, 0.6667, 0.3484], ["H", 0.3333, 0.0, 0.3484], ["H", 0.1667, 0.1667, 0.3484], ["H", 0.3333, 0.5, 0.3484], ["H", 0.5, 0.8333, 0.3484], ["H", 0.5, 0.3333, 0.3484], ["H", 0.6667, 0.6667, 0.3484], ["H", 0.8333, 0.0, 0.3484], ["H", 0.6667, 0.1667, 0.3484], ["H", 0.8333, 0.5, 0.3484], ["H", 0.0, 0.8333, 0.3484], ["H", 0.0, 0.3333, 0.3484], ["Si", 0.002, 0.5034, 0.001], ["Si", 0.1651, 0.833, 0.9989], ["Si", 0.0004, 0.0023, 0.9987], ["Si", 0.1659, 0.3381, 0.0006], ["Si", 0.3333, 0.6672, 0.9997], ["Si", 0.3313, 0.1691, 0.998], ["Si", 0.5001, 0.4982, 0.0002], ["Si", 0.6659, 0.8303, 0.9991], ["Si", 0.5004, 0.0008, 0.9998], ["Si", 0.6695, 0.3355, 0.9991], ["Si", 0.8346, 0.6689, 0.9997], ["Si", 0.8344, 0.1692, 0.0005], ["C", 0.168, 0.6692, 0.0138], ["C", 0.3327, 0.0013, 0.0124], ["C", 0.1659, 0.1685, 0.0131], ["C", 0.3348, 0.5023, 0.014], ["C", 0.5009, 0.8344, 0.0134], ["C", 0.5007, 0.3315, 0.0132], ["C", 0.6672, 0.6663, 0.0138], ["C", 0.833, 0.0002, 0.0127], ["C", 0.6664, 0.1674, 0.0134], ["C", 0.8337, 0.502, 0.0137], ["C", 0.0014, 0.8364, 0.0134], ["C", 0.9987, 0.3353, 0.0147], ["Si", 0.167, 0.6672, 0.056], ["Si", 0.3329, 0.0002, 0.0554], ["Si", 0.1665, 0.1666, 0.0556], ["Si", 0.3338, 0.5007, 0.056], ["Si", 0.5002, 0.8333, 0.0557], ["Si", 0.5001, 0.3325, 0.0556], ["Si", 0.6668, 0.6666, 0.0559], ["Si", 0.8334, 0.9999, 0.0556], ["Si", 0.6663, 0.1667, 0.0559], ["Si", 0.8329, 0.5001, 0.0559], ["Si", 0.0005, 0.8341, 0.0557], ["Si", 0.9996, 0.3335, 0.0564], ["C", 0.1667, 0.5, 0.07], ["C", 0.3333, 0.8333, 0.07], ["C", 0.1667, 1.0, 0.07], ["C", 0.3333, 0.3333, 0.07], ["C", 0.5, 0.6667, 0.07], ["C", 0.5, 0.1667, 0.07], ["C", 0.6667, 0.5, 0.07], ["C", 0.8333, 0.8333, 0.07], ["C", 0.6667, 1.0, 0.07], ["C", 0.8333, 0.3333, 0.07], ["C", 0.0, 0.6667, 0.07], ["C", 0.0, 0.1667, 0.07], ["Si", 0.1667, 0.5, 0.1122], ["Si", 0.3333, 0.8333, 0.1122], ["Si", 0.1667, 1.0, 0.1122], ["Si", 0.3333, 0.3333, 0.1122], ["Si", 0.5, 0.6667, 0.1122], ["Si", 0.5, 0.1667, 0.1122], ["Si", 0.6667, 0.5, 0.1122], ["Si", 0.8333, 0.8333, 0.1122], ["Si", 0.6667, 1.0, 0.1122], ["Si", 0.8333, 0.3333, 0.1122], ["Si", 0.0, 0.6667, 0.1122], ["Si", 0.0, 0.1667, 0.1122], ["C", 0.1667, 0.6667, 0.1263], ["C", 0.3333, 0.0, 0.1263], ["C", 0.1667, 0.1667, 0.1263], ["C", 0.3333, 0.5, 0.1263], ["C", 0.5, 0.8333, 0.1263], ["C", 0.5, 0.3333, 0.1263], ["C", 0.6667, 0.6667, 0.1263], ["C", 0.8333, 0.0, 0.1263], ["C", 0.6667, 0.1667, 0.1263], ["C", 0.8333, 0.5, 0.1263], ["C", 0.0, 0.8333, 0.1263], ["C", 0.0, 0.3333, 0.1263], ["Si", 0.1667, 0.6667, 0.1683], ["Si", 0.3333, 0.0, 0.1683], ["Si", 0.1667, 0.1667, 0.1683], ["Si", 0.3333, 0.5, 0.1683], ["Si", 0.5, 0.8333, 0.1683], ["Si", 0.5, 0.3333, 0.1683], ["Si", 0.6667, 0.6667, 0.1683], ["Si", 0.8333, 0.0, 0.1683], ["Si", 0.6667, 0.1667, 0.1683], ["Si", 0.8333, 0.5, 0.1683], ["Si", 0.0, 0.8333, 0.1683], ["Si", 0.0, 0.3333, 0.1683], ["C", 1.0, 0.5, 0.1822], ["C", 0.1667, 0.8333, 0.1822], ["C", 0.0, 0.0, 0.1822], ["C", 0.1667, 0.3333, 0.1822], ["C", 0.3333, 0.6667, 0.1822], ["C", 0.3333, 0.1667, 0.1822], ["C", 0.5, 0.5, 0.1822], ["C", 0.6667, 0.8333, 0.1822], ["C", 0.5, 1.0, 0.1822], ["C", 0.6667, 0.3333, 0.1822], ["C", 0.8333, 0.6667, 0.1822], ["C", 0.8333, 0.1667, 0.1822], ["Si", 1.0, 0.5, 0.2244], ["Si", 0.1667, 0.8333, 0.2244], ["Si", 0.0, 0.0, 0.2244], ["Si", 0.1667, 0.3333, 0.2244], ["Si", 0.3333, 0.6667, 0.2244], ["Si", 0.3333, 0.1667, 0.2244], ["Si", 0.5, 0.5, 0.2244], ["Si", 0.6667, 0.8333, 0.2244], ["Si", 0.5, 1.0, 0.2244], ["Si", 0.6667, 0.3333, 0.2244], ["Si", 0.8333, 0.6667, 0.2244], ["Si", 0.8333, 0.1667, 0.2244], ["C", 0.1667, 0.6667, 0.2385], ["C", 0.3333, 0.0, 0.2385], ["C", 0.1667, 0.1667, 0.2385], ["C", 0.3333, 0.5, 0.2385], ["C", 0.5, 0.8333, 0.2385], ["C", 0.5, 0.3333, 0.2385], ["C", 0.6667, 0.6667, 0.2385], ["C", 0.8333, 0.0, 0.2385], ["C", 0.6667, 0.1667, 0.2385], ["C", 0.8333, 0.5, 0.2385], ["C", 0.0, 0.8333, 0.2385], ["C", 0.0, 0.3333, 0.2385], ["H", 0.1667, 0.6667, 0.2623], ["H", 0.3333, 0.0, 0.2623], ["H", 0.1667, 0.1667, 0.2623], ["H", 0.3333, 0.5, 0.2623], ["H", 0.5, 0.8333, 0.2623], ["H", 0.5, 0.3333, 0.2623], ["H", 0.6667, 0.6667, 0.2623], ["H", 0.8333, 0.0, 0.2623], ["H", 0.6667, 0.1667, 0.2623], ["H", 0.8333, 0.5, 0.2623], ["H", 0.0, 0.8333, 0.2623], ["H", 0.0, 0.3333, 0.2623], ["O", 0.5363, 0.5395, 0.8042], ["O", 0.9998, 0.0001, 0.961], ["O", 0.7171, 0.2554, 0.8345], ["Zr", 0.4767, 0.0974, 0.8267], ["Zr", 0.8697, 0.3564, 0.9372], ["O", 0.5901, 0.3129, 0.7082], ["O", 0.3853, 0.5402, 0.7019], ["O", 0.5007, 0.4889, 0.9643], ["O", 0.3345, 0.6794, 0.963], ["O", 0.608, 0.7949, 0.7836], ["O", 0.9472, 0.6147, 0.7722], ["O", 0.0003, 0.5042, 0.9643], ["O", 0.0429, 0.0092, 0.901], ["Nd", 0.0996, 0.8082, 0.8031], ["O", 0.9861, 0.8643, 0.8461], ["O", 0.1593, 0.3495, 0.965], ["O", 0.1993, 0.6636, 0.6937], ["O", 0.0337, 0.8227, 0.7036], ["Zr", 0.2061, 0.9822, 0.8752], ["Zr", 0.5192, 0.1542, 0.6757], ["O", 0.7092, 0.2665, 0.7729], ["Zr", 0.1603, 0.0133, 0.6805], ["O", 0.6646, 0.8214, 0.9625], ["O", 0.8388, 0.1806, 0.6465], ["O", 0.0208, 0.3472, 0.7863], ["Nd", 0.4163, 0.368, 0.85], ["O", 0.2784, 0.9174, 0.8399], ["O", 0.6515, 0.0921, 0.6983], ["Nd", 0.5802, 0.7239, 0.8338], ["O", 0.5866, 0.9974, 0.8096], ["O", 0.678, 0.5256, 0.7517], ["Nd", 0.1433, 0.5053, 0.8269], ["Nd", 0.5505, 0.6243, 0.9261], ["Nd", 0.4483, 0.2096, 0.7517], ["O", 0.8665, 0.0169, 0.8096], ["O", 0.3192, 0.9897, 0.9123], ["O", 0.9687, 0.2757, 0.9084], ["O", 0.2844, 0.6905, 0.795], ["O", 0.0056, 0.0004, 0.6482], ["O", 0.4387, 0.1641, 0.8669], ["O", 0.4985, 0.8153, 0.9118], ["Zr", 0.2025, 0.4786, 0.6776], ["O", 0.8475, 0.6805, 0.9633], ["O", 0.3307, 0.6497, 0.6465], ["Nd", 0.4966, 0.5837, 0.7521], ["O", 0.0303, 0.3501, 0.7069], ["O", 0.6898, 0.5728, 0.8515], ["Nd", 0.8031, 0.3117, 0.7251], ["O", 0.8477, 0.4457, 0.8938], ["Nd", 0.1035, 0.2619, 0.7444], ["Zr", 0.9645, 0.0497, 0.8519], ["O", 0.49, 0.492, 0.646], ["O", 0.4865, 0.9867, 0.6475], ["O", 0.7972, 0.7234, 0.9066], ["Zr", 0.8856, 0.6924, 0.7383], ["O", 0.4981, 0.9981, 0.962], ["O", 0.3254, 0.1743, 0.9613], ["O", 0.8424, 0.6542, 0.6489], ["O", 0.1666, 0.3314, 0.6467], ["Zr", 0.0294, 0.6621, 0.6751], ["O", 0.7842, 0.0248, 0.8733], ["O", 0.8678, 0.5437, 0.7058], ["O", 0.3329, 0.3318, 0.7547], ["O", 0.6859, 0.335, 0.9618], ["O", 0.3575, 0.5552, 0.8497], ["O", 0.3351, 0.1498, 0.6489], ["Zr", 0.8169, 0.2469, 0.8739], ["O", 0.1833, 0.1607, 0.8537], ["O", 0.0185, 0.5035, 0.6475], ["O", 0.3438, 0.0589, 0.7044], ["Nd", 0.8513, 0.0444, 0.6798], ["O", 0.07, 0.7698, 0.8975], ["Zr", 0.4433, 0.8602, 0.7763], ["Nd", 0.4595, 0.8081, 0.6851], ["O", 0.6826, 0.1714, 0.9105], ["O", 0.4807, 0.2626, 0.8068], ["Nd", 0.4981, 0.2252, 0.9248], ["Nd", 0.6413, 0.5234, 0.6803], ["Zr", 0.8048, 0.9156, 0.7659], ["O", 0.6665, 0.8416, 0.6513], ["O", 0.0735, 0.1026, 0.7061], ["Nd", 0.7417, 0.9977, 0.9264], ["O", 0.8356, 0.1784, 0.9635], ["O", 0.9784, 0.5954, 0.8356], ["O", 0.1612, 0.8287, 0.9615], ["O", 0.968, 0.2585, 0.8426], ["Nd", 0.7228, 0.4731, 0.8017], ["Zr", 0.3533, 0.8403, 0.9361], ["Zr", 0.8234, 0.1927, 0.8006], ["O", 0.465, 0.8003, 0.7366], ["Nd", 0.1732, 0.2347, 0.9277], ["O", 0.9689, 0.8751, 0.7693], ["Zr", 0.9845, 0.8284, 0.9341], ["Zr", 0.8817, 0.639, 0.8725], ["O", 0.6485, 0.3305, 0.6484], ["O", 0.4101, 0.3767, 0.9043], ["O", 0.7473, 0.783, 0.7286], ["O", 0.352, 0.9887, 0.7804], ["O", 0.8416, 0.1092, 0.7537], ["O", 0.1576, 0.8419, 0.6481]]}, "definitions": "The barrier for holes is the channel's valence edge less the insulator's, and that for electrons is the insulator's conduction edge less the channel's. By our own rule, the glass's valence edge passes over one filled level for every 20 anions, which in oxides usually puts it 0.2 to 0.7 eV under the highest, and with nitrogen can put it further. Its conduction edge passes over up to as many empty levels that are spread over fewer than ten atoms.", "run_times": ["r²SCAN and HSE06 on the channel's crystal in our DFT code (8 atoms): 8 s on 16 vCPUs (Intel Xeon).", "melt, quench and vibrations of the glass with PET-MAD, 6 runs (99 atoms): 1,212 to 2,314 s each on 4 vCPUs (AMD EPYC, Intel Xeon).", "r²SCAN relaxation of the glass in our DFT code, 6 runs (99 atoms): 131 to 801 s each on 16 vCPUs (AMD EPYC, Intel Xeon).", "levels of the glass in our DFT code, once with HSE06 and twice with dielectric-dependent PBE0, 6 runs (99 atoms): 216 to 398 s each on 16 vCPUs (AMD EPYC).", "melt and quench of the insulator on the channel with PET-MAD, 10 runs (268 atoms): 650 to 2,106 s each on 16 vCPUs (AMD EPYC, Intel Xeon).", "r²SCAN relaxation of the stack in our DFT code, 10 runs (364 atoms): 235 to 566 s each on 16 vCPUs (AMD EPYC, Intel Xeon)."]}